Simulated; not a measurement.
{"formula": "Ba2AgPuO6", "space_group": "I4/m", "property": "magnetic ground state among collinear orders", "method": {"name": "r²SCAN", "program": "dft", "known_error": "On compounds of Ce, Yb and the actinides in our tests, it told rightly whether a magnet has a net moment or is an antiferromagnet in 29 of 41, and gave moments to 30 of 43 that have no magnetic order."}, "notes": ["The moments are spins alone, and a site's is that within a sphere whose radius is about 0.4 of its atom's shortest bond.", "A label such as O1 counts that element's sites, in the structure's order.", "The values with spin–orbit coupling rest on a further run, with no atom moved and the spins started along c. All the others leave it out. A small change in an actinide's spin doesn't show that the coupling matters little.", "A partly filled 5f shell has several states in r²SCAN, and a calculation can end in one that is up to 0.1 eV per atom above the lowest, with another gap and another ranking of the magnetic orders.", "The moments on plutonium are the spins alone, without the orbital moment, which opposes the spin and is usually as large or larger. The real moments on plutonium, and their order, may be quite different, or they may vanish.", "r²SCAN puts the filled 5f levels of plutonium too high and the empty ones too low, so the real gap may be much wider than r²SCAN's, as it was by 1.5 to 2 eV in our tests of three dioxides.", "With spin–orbit coupling a gap in r²SCAN is usually too narrow, so it needn't be nearer the real one than the gap without."], "caution": "Some of these results are doubtful; see the notes after them.", "structure": {"cell": {"a": 6.03, "c": 8.778}, "sites": [["Ag", "2a", 0, 0, 0], ["Ba", "4d", 0, 0.5, 0.25], ["Pu", "2b", 0, 0, 0.5], ["O", "4e", 0, 0, 0.2704], ["O", "8h", 0.2169, 0.3255, 0]], "relaxed_in": "r²SCAN", "starting_structure": "a calculated one, made by putting other elements into a structure from the Materials Project or the Crystallography Open Database and relaxing it with the learned potential PET-OMat"}, "values": {"magnetic_order": "antiferromagnetic", "kind_of_order_is_decided_in_this_method": true, "net_moment_μB_per_formula_unit": 0.0, "site_moments_μB": {"Pu": [1.24, -1.24], "O1": [0.06, -0.06], "O2": [0.06, -0.06]}, "with_spin_orbit": {"sizes_of_spin_moments_μB": {"Pu": 1.13}}, "without_it_on_the_same_k_points": {"sizes_of_spin_moments_μB": {"Pu": 1.24}}, "list_of_orders": [{"order": "the ground state's order (spins opposed in none of the Pu–Pu pairs at 6.03 Å and all at 6.12 Å)", "energy_meV_per_magnetic_atom": -7.3}, {"order": "spins opposed in half of the Pu–Pu pairs at 6.03 Å and half at 6.12 Å", "energy_meV_per_magnetic_atom": -6.9}, {"order": "spins opposed in all of the Pu–Pu pairs at 6.03 Å and half at 6.12 Å", "energy_meV_per_magnetic_atom": -6.7}, {"order": "parallel spins", "energy_meV_per_magnetic_atom": 0}]}, "ground_state": {"method": "r²SCAN", "program": "dft", "energy_above_hull_meV_per_atom": 0}, "notes_on_the_results": {"notes": ["By their coarse meshes of k-points, the list's energies can be several meV off.", "Spins are parallel out to 6.03 Å, and opposed in all of the Pu–Pu pairs at 6.12 Å and in none at 8.53 Å. The spins form alternating (001) layers, 4.4 Å apart. With its spins parallel, the net moment is 1.00 μB per formula unit, which counts the spin outside the spheres too.", "This is the lowest state found from five collinear starts. The list's distances and energies, per Pu, are from rougher runs with fewer k-points, on the structure relaxed from parallel spins. With the full k-points, and relaxed only where that promised a gain, this state lies 6.9 meV per Pu below parallel spins. Relaxing this order promised next to no gain, so its structure is the one to which the parallel start relaxed. The list leaves out the state without moments, which lies at +694."]}}